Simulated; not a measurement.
{"formula": "BaSb2F8", "space_group": "C2/m", "property": "relaxed structure and formation energy", "method": {"name": "r²SCAN+rVV10", "program": "dft", "known_error": "On layered crystals in our tests, it missed measured formation enthalpies by 0.08 eV per atom and volumes by 1.9% on average; but in 131 F-rich crystals, r²SCAN+rVV10, mostly without a U, made every volume smaller than the measured one, by 6% on average. Its competing phases and elements may have used one too. Put on one zero, their energies agreed within 0.13 meV per atom in nine of ten, but about one magnetic run in fifty ended in another state."}, "notes": ["The values with spin–orbit coupling rest on a further run, with no atom moved. All the others leave it out.", "The hull is built from a list of measured and predicted phases of these elements, in the same method. Most of those were relaxed by a learned potential and then loosely by DFT, which in a few left the potential's cell as it was.", "A label such as F1 counts that element's sites, in the structure's order.", "The formation energy is relative to bcc Ba, rhombohedral Sb and F₂ molecules.", "Our list of phases has no other structure of this formula, so none was compared.", "The gap of a halide in r²SCAN+rVV10 is typically 25 to 35% too narrow, by our tests."], "caution": "Some of these results are doubtful; see the notes after them.", "values": {"formation_energy_eV_per_atom": -2.977, "energy_above_hull_meV_per_atom": 43, "cohesive_energy_eV_per_atom": 4.33, "band_gap_eV": 4.84, "gap_is_direct": false, "least_direct_gap_eV": 5.39, "density_g_per_cm3": 5.22, "volume_Å3_per_atom": 15.41, "magnetic_order": "none", "formation_energy_with_spin_orbit_eV_per_atom": -2.968, "band_gap_with_spin_orbit_eV": 4.79, "least_direct_gap_with_spin_orbit_eV": 5.35, "dimensions_of_bonding": 3, "is_polar": false, "nearest_neighbours_Å": {"Sb–F": 1.98, "Ba–F": 2.65}, "neighbours": {"Ba": "10 F (2 at 2.65, 4 at 2.84 and 4 at 3.01 Å) [4 more F at 3.60 Å]", "Sb": "5 F (4 at 1.98 to 2.12 and 1 at 2.48 Å) [2 more F at 2.87 Å]", "F1": "1 Sb at 1.98 Å and 1 Ba at 2.65 Å", "F2": "2 Sb at 2.00 and 2.48 Å (114° apart)", "F3": "1 Sb at 2.12 Å and 2 Ba at 2.84 and 3.01 Å"}, "shortest_distances_of_other_pairs_Å": {"Sb–Sb": 3.76}, "lowest_mixture_of_other_formulas": [{"formula": "BaSbF5", "space_group": "Pbcm", "share_of_atoms": 0.636, "formation_energy_eV_per_atom": -3.311, "structure_is_from": "the Materials Project"}, {"formula": "SbF3", "space_group": "Ama2", "share_of_atoms": 0.364, "formation_energy_eV_per_atom": -2.51, "structure_is_from": "the Materials Project"}], "energy_above_that_mixture_meV_per_atom": 43}, "structure": {"cell": {"a": 11.648, "b": 6.778, "c": 4.366, "beta": 100.46}, "sites": [["Ba", "2a", 0, 0, 0], ["Sb", "4i", 0.3399, 0, 0.518], ["F", "4i", 0.2313, 0, 1.1137], ["F", "4i", 0.4524, 0, 0.2225], ["F", "8j", 0.1234, 0.1975, 0.5347]], "relaxed_in": "r²SCAN+rVV10", "before_relaxation": {"source": "a calculated one from the Alexandria database", "space_group": "C2/m", "cell": {"a": 10.726, "b": 7.096, "c": 5.581, "beta": 97.6}, "sites": [["Ba", "2a", 0, 0, 0], ["Sb", "4i", 0.3327, 0, 0.5653], ["F", "4i", 0.2299, 0, 0.8433], ["F", "4i", 0.4942, 0, 0.2436], ["F", "8j", 0.1361, 0.2087, 0.3402]]}}, "notes_on_the_results": {"notes": ["DFT reaches this structure both by itself and after a learned potential has taken the relaxation's first steps. No distortion of lower symmetry was looked for, except any that an order of spins or orbitals brings, so the crystal may be unstable against one.", "The crystal's relaxation moved far from the starting structure.", "Through its 10 F, Ba shares faces with 2 Ba, and corners with 10 Sb. Through its 5 F, Sb shares an edge with 1 Sb, and corners with 5 Ba.", "The crystal's strongest bonds, judged by their lengths, formed layers before its relaxation, and now form a three-dimensional network. A bond that joins them, Ba–F, has shortened from 4.39 to 2.84 Å.", "No moments survive from a start with parallel spins.", "The band gap is indirect, from a point near k = (0.17, 0.48, −0.48) to the zone-boundary point k = (1, 0, 0). The least direct gap lies at a point near k = (0, 0.67, 0). Here k is in the reciprocal axes of the conventional cell."]}, "run_times": {"relaxation_and_ground_state": ["The learned potential PET-MAD, first guess at the structure, which DFT may not use (11 atoms): 20 s on 4 vCPUs (AMD EPYC).", "r²SCAN+rVV10 single point, 3 runs (11 atoms): from 7 s (36 k-points) to 13 s (50 k-points, spin-polarised) on 4 vCPUs (AMD EPYC), summing to 32 s.", "r²SCAN+rVV10 single point (11 atoms, 243 k-points): 8 s on 16 vCPUs (AMD EPYC).", "r²SCAN+rVV10 relaxation (11 atoms, 60 k-points, 7 steps): 9 s on 16 vCPUs (AMD EPYC).", "r²SCAN+rVV10 relaxation, 2 runs (11 atoms): 7 s (36 k-points, 2 steps) and 23 s (30 k-points, 12 steps) on 4 vCPUs (AMD EPYC).", "r²SCAN+rVV10 single point with band energies (11 atoms, 60 k-points, bands at 106 k-points): 8 s on 16 vCPUs (AMD EPYC).", "r²SCAN+rVV10 single point with band energies (11 atoms, 60 k-points, bands at 28 k-points): 10 s on 4 vCPUs (AMD EPYC).", "r²SCAN+rVV10+SOC single point with band energies (11 atoms, 36 k-points, bands at 14 k-points): 10 s on 16 vCPUs (AMD EPYC).", "Together these used 15 vCPU-minutes."]}}